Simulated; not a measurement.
{"defect": "a vacancy of O", "place": "5.8 Å into the amorphous Al₂O₃ from interface 1, the upper cation-terminated (001) face of InP under Al₂O₃", "stack": "Al₂O₃ on In-terminated InP(001)", "series": ["the O vacancy in a stack of Al₂O₃ on In-terminated InP(001), by its depth at interface 1, the upper cation-terminated (001) face of InP under Al₂O₃"], "model": "The clean cell has 262 atoms and is 11.8 × 11.8 Å in the plane. It repeats 19 Å of InP and 13 Å of amorphous Al₂O₃, with no vacuum. The cell is a periodic stack of 19 Å of InP(001), at its own r²SCAN lattice in the plane, and 13 Å of amorphous Al₂O₃, of about 3.2 g/cm³. The channel's two faces have 34 In–O and 2 In–H bonds. The film has just enough oxygen to close every shell. The learned potentials NEP89 and PET-MAD melted the film and cooled it over about 140 ps, with restraints that kept the faces' chosen bonds, the layers and a small dipole, and kept it from crystallising. It was chosen from several such quenches for a clean gap and a weak field in the channel, in r²SCAN, as Al₂O₃ on cation-terminated In₀.₅Ga₀.₅As(001), whose elements were then changed. r²SCAN made and undid 12 defects in it, to let it settle, and relaxed its atoms and its period. A real interface has many local structures, and this is only one model. The disorder of so small a cell leaves a built-in field of about 0.5 V/nm in the film, in HSE06, which shifts its levels with depth.", "method": "Plane-wave PAW DFT in our DFT code, with waves that fade out about a cutoff of 510 eV and end at 561, the one k-point (¼, ¼, ¼) and 0.01 eV of Gaussian smearing. The meta-GGA r²SCAN and the screened hybrid HSE06 each relaxed all the atoms, at a fixed lattice. The learned potential PET-MAD, which knows no charge, relaxed 54 starts near this site and proposed 16 forms. Rough neutral single points, and then the relaxed states' orbitals, suggested which charges could be stable with the Fermi level between about -1.5 and 2.9 eV on HSE06's scale below. No charge past ±4 was tried, nor past ±2 in a cell that differs from the clean one only by an O atom or an added H. r²SCAN relaxed the likeliest forms, and some that were built by rule, with the charge +2, +1 or 0. In each charge that it held, it also relaxed any new form among the lowest two that another learned potential found from those forms and 32 or more distortions. That search had two rounds, whose starts and forms are counted together, repeats included. The second had more and other distortions, and handed up to twice as many forms to r²SCAN. HSE06 relaxed the lowest of them and further starts, with the charge +2, +1 or 0. Each charge's lowest state was then solved again, in every functional, with a free spin and a search for lower electronic states. A charge counts only if it stays at the defect. Its periodic images are removed by this study's own solution of Komsa and Pasquarello's model, with a Gaussian charge and a fitted dipole between layers of calculated permittivity, lined up at the far atoms. As a check, HSE06 relaxed each state again in a cell of twice the area, without that search. A layer's band edges are calculated apart, in the same functional on a k-mesh, and lined up by the potential at its inner atoms. They are the bulk material's, and lack a thin layer's confinement, though a monolayer's are those of the lone sheet. A crystal's have r²SCAN's shift from spin–orbit coupling, which nothing else has, and a glass's lie in the tails of its bands. No energy has vibrations or temperature.", "known_errors": "Against 10 measured levels of dangling bonds at Si and SiC under SiO₂, HSE06 was 0.58 eV off on average (28% of the gap). That failed our check, as it did no better between like cases than predicting no change. On Si its +1/0 levels were on average 0.31 eV too low (28%), and its 0/−1 levels 0.13 eV too high (12%). On SiC those of a C adatom over a second-layer C, which may not be the measured centre, were 2.01 eV too high (62%). Against 46 measured levels of main-group defects in bulk crystals, placed in the middle of such stacks' channels, HSE06 gave a value for 43, and was 0.13 eV off on average (7% of the gap). That missed our marks, but beat predicting no change between like cases. Against 24 measured levels of transition metals placed likewise, HSE06 was 0.18 eV off on average (13% of the gap). That passed our check. Against 9 measured levels in insulators, which are less surely assigned, HSE06 gave a value for 7, and was 0.54 eV off on average (8% of the insulator's calculated gap), mostly too low. That missed our marks, but beat predicting no change between like cases. Against 36 measured valence offsets at insulators, HSE06 was 0.73 eV off on average (36% of their size), mostly too low. That missed our marks, but beat predicting no change between like cases. HSE06's isotropic hyperfine couplings were a median of 22% from 9 measured ones. That missed our marks, but beat predicting no change between like cases. This stack's HSE06 barrier for electrons from the valence edge of InP into amorphous Al₂O₃, as a mean over its interfaces, is 0.16 eV (4%) over the median of 2 laboratories' measurements, which span 0.6 eV. A 4×4 k-mesh moved r²SCAN's formation energies of seven defects by up to 0.03 eV (about 1%) in a stack on Si that is 12 Å wide, and a Si vacancy's by 0.18 eV (about 5%) in one of 11 Å. The search for forms had one round unless the method says two, and it can miss a lower one, above all in a glass. After one round, a harder search put some charge over 0.1 eV lower in r²SCAN in 18 of 70 random defects, by 0.55 eV on average (19% of those formation energies) and up to 1.3. After two, a third round did so in 8 of 50 others, by 0.47 eV on average (23% of those formation energies) and up to 1.0. A state with fewer than two unpaired electrons had our DFT code's light search for lower electronic states, and its standard one lowered none of 180 such states. In 139 defects, VASP's r²SCAN levels on the same structures differed by 0.02 eV on average (0.8% of the first layer's HSE06 gap).", "notes": ["In r²SCAN charge +2 lies 1.22 eV lower, by its relaxation alone, once the defect has moved to a site nearby, which isn't counted here.", "A cell of twice the area moves HSE06's energy of charge +2 by +0.37 eV, so the values aren't converged to better than that.", "No vacancy was annealed. An ionic glass can close up around an ionised one, so charge +2 may reach lower forms, which would raise its levels. In two bulk cells of amorphous IGZO, anneals gained 0.5 to 0.9 eV, though much of that may have been the glass's own ageing.", "The defect may have further levels in its own layer's wider gap, since a charge whose orbital lies in the bands of InP can't be kept on it here.", "At a level outside the gap of InP, one of the two charges would in time give its carrier to those bands. It stays at the defect here, since this thin cell's gap is wider or its own atoms hold it."], "conventions": "Edges, levels and orbitals count from each functional's own valence edge of InP, where that layer comes nearest to the defect. A formation energy has the Fermi level there, and exchanges atoms with O₂ molecules. Atoms keep their numbers in the clean stack. The near atoms' places count from the defect's centre, with z across the layers. Each is at its periodic image nearest that, so a bond may cross the cell's edge. An IAO charge is an atom's charge in our DFT code's intrinsic atomic orbitals. A distortion includes any shift of whole layers against each other, which so small a cell can exaggerate.", "the_site_in_the_clean_stack_in_HSE06": {"atoms": [{"atom": "O131", "bonds_angstrom": ["Al 1.748", "Al 1.848", "Al 1.901"], "bond_angles_degrees": [97.4, 115.1, 143.2], "iao_charge": -0.89}], "distances_between_its_neighbours_angstrom": [2.82, 3.08, 3.41]}, "band_edges_eV": {"HSE06": {"InP": {"valence": 0.0, "conduction": 1.32}, "amorphous Al₂O₃": {"valence": -1.45, "conduction": 3.99}}, "HISS": {"InP": {"valence": 0.0, "conduction": 1.7}, "amorphous Al₂O₃": {"valence": -1.91, "conduction": 4.6}}, "TASK": {"InP": {"valence": 0.0, "conduction": 1.78}, "amorphous Al₂O₃": {"valence": -0.97, "conduction": 5.14}}, "r²SCAN": {"InP": {"valence": 0.0, "conduction": 1.0}, "amorphous Al₂O₃": {"valence": -0.89, "conduction": 3.48}}, "G₀W₀ from HSE06, in the bulk crystal, on HSE06's scale, with no like correction to the defect's levels": {"known_error": "G₀W₀'s edges aren't shown to be better than the hybrids'. It has no vertex terms or vibrations, its gap of Si is 1.41 eV, or 26% over the 1.12 measured at room temperature, and a start from r²SCAN made seven crystals' gaps 6 to 15% narrower.", "InP": {"valence": -0.57, "conduction": 0.9}}}, "lowest held charges as the Fermi level rises through the gap of InP": {"HSE06": ["+2"], "HISS": ["+2"], "TASK": ["+2"], "r²SCAN": ["+2"]}, "charge_transition_levels": [{"charges": "+2/+1", "eV": {"HSE06": 2.48, "HISS": 2.92, "TASK": 2.72, "r²SCAN": 1.95}, "against InP": {"over the conduction edge": ["HSE06", "HISS", "TASK", "r²SCAN"]}, "in_HSE06": {"both_charges_can_be_the_lowest": false, "mass_weighted_distortion_angstrom_root_u": 20.8, "note": "The two charges differ in their bonds, so the distortion and any relaxation energy include that rebonding, which may have a barrier.", "from the edges of InP, eV": {"over_valence": 2.48, "under_conduction": -1.16}, "from the edges of amorphous Al₂O₃, eV": {"over_valence": 3.93, "under_conduction": 1.51}, "at the fixed atoms of charge +1": {"vertical_level_eV": 0.43, "relaxation_energy_eV": 2.05}, "eV in a cell of twice the area": 2.02}}, {"charges": "+2/0", "eV": {"HSE06": 2.19, "HISS": 2.52, "TASK": 2.2, "r²SCAN": 1.84}, "against InP": {"over the conduction edge": ["HSE06", "HISS", "TASK", "r²SCAN"]}, "in_HSE06": {"both_charges_can_be_the_lowest": true, "mass_weighted_distortion_angstrom_root_u": 17.2, "note": "The two charges differ in their bonds, so the distortion and any relaxation energy include that rebonding, which may have a barrier.", "from the edges of InP, eV": {"over_valence": 2.19, "under_conduction": -0.87}, "from the edges of amorphous Al₂O₃, eV": {"over_valence": 3.64, "under_conduction": 1.8}, "eV in a cell of twice the area": 2.01}}, {"charges": "+1/0", "eV": {"HSE06": 1.9, "HISS": 2.12, "TASK": 1.68, "r²SCAN": 1.73}, "against InP": {"over the conduction edge": ["HSE06", "HISS", "r²SCAN"], "in the gap": ["TASK"]}, "in_HSE06": {"both_charges_can_be_the_lowest": false, "mass_weighted_distortion_angstrom_root_u": 12.1, "note": "The two charges differ in their bonds, so the distortion and any relaxation energy include that rebonding, which may have a barrier.", "from the edges of InP, eV": {"over_valence": 1.9, "under_conduction": -0.58}, "from the edges of amorphous Al₂O₃, eV": {"over_valence": 3.35, "under_conduction": 2.08}, "eV in a cell of twice the area": 2.0}}], "U = E(q+1) + E(q−1) − 2E(q), in eV, by q": {"+1": {"HSE06": -0.58, "HISS": -0.8, "TASK": -1.04, "r²SCAN": -0.21}}, "charge_states": [{"charge": "+2", "formation_energy_eV": {"HSE06": 2.11, "HISS": 1.93, "r²SCAN": 3.1}, "in_HSE06": {"net_spin_moment_mu_B": 0, "atoms": [{"atom": "Al181", "bonds_angstrom": {"O136": 1.692, "O155": 1.746, "O259": 1.758, "O184": 1.828}, "bond_angles_degrees": [85.8, 87.3, 105.9, 113.5, 117.9, 134.6], "iao_charge": 1.41, "iao_charge_in_the_clean_stack": 1.36}, {"atom": "Al151", "bonds_angstrom": {"O185": 1.755, "O129": 1.757, "O253": 1.789, "O160": 1.949, "O165": 2.031}, "iao_charge": 1.32, "iao_charge_in_the_clean_stack": 1.31}, {"atom": "Al152", "bonds_angstrom": {"O189": 1.803, "O160": 1.832, "O204": 1.877, "O229": 1.921, "O132": 1.921}, "iao_charge": 1.32, "iao_charge_in_the_clean_stack": 1.33}, {"atom": "In99", "bonds_angstrom": {"O105": 2.045, "O111": 2.185, "P89": 2.482, "P96": 2.688}, "bond_angles_degrees": [88.8, 98.6, 106.1, 107.1, 119.4, 139.0], "iao_charge": 0.9, "iao_charge_in_the_clean_stack": 1.0}, {"atom": "O184", "bonds_angstrom": {"Al202": 1.707, "Al207": 1.791, "Al181": 1.828}, "bond_angles_degrees": [90.9, 91.2, 177.6], "iao_charge": -0.93, "iao_charge_in_the_clean_stack": -0.9}, {"atom": "O129", "bonds_angstrom": {"Al157": 1.715, "Al151": 1.757}, "bond_angles_degrees": [125.6], "iao_charge": -0.94, "iao_charge_in_the_clean_stack": -0.88}, {"atom": "Al223", "bonds_angstrom": {"O164": 1.752, "O159": 1.808, "O133": 1.809, "O158": 1.906, "O203": 2.08}, "iao_charge": 1.33, "iao_charge_in_the_clean_stack": 1.31}, {"atom": "O159", "bonds_angstrom": {"Al226": 1.714, "Al223": 1.808, "Al233": 1.965}, "bond_angles_degrees": [92.9, 124.0, 133.5], "iao_charge": -0.9, "iao_charge_in_the_clean_stack": -0.89}], "distances_across_the_defect_angstrom": {"Al151–Al152": 3.4, "Al181–Al152": 4.03, "Al181–Al151": 5.09}, "new_bonds_angstrom": {"Al151–O165": 2.03, "Al152–O204": 1.88, "O159–Al223": 1.81, "Al170–O189": 1.97, "Al181–O184": 1.83, "O209–Al233": 2.0}, "broken_bonds_angstrom": {"In99–O184": 3.76, "O129–Al223": 3.04, "O159–Al188": 2.73, "O204–Al247": 3.32}, "largest_move_of_a_host_atom_angstrom": {"within 5 Å": 1.24, "beyond": 0.61}, "included_correction_for_periodic_images_eV": 0.19, "near_atoms_angstrom": {"Al152": [-1.81, 1.03, 0.07], "O160": [-1.99, -0.5, 1.06], "O204": [-0.57, 1.94, 1.13], "O129": [1.05, -1.43, 1.67], "O229": [-1.84, 0.17, -1.65], "Al151": [-0.64, -1.37, 2.17], "Al181": [1.93, 1.19, -1.4], "O155": [2.15, -0.4, -2.1], "O136": [0.84, 2.45, -1.65], "O259": [2.87, 1.19, 0.08], "Al237": [0.06, 1.49, 2.76], "O189": [-1.77, 2.52, -0.94], "O253": [-0.59, -0.01, 3.32], "Al147": [1.42, -1.96, -2.43], "Al130": [-2.15, -1.5, -2.28], "O182": [-0.3, -2.12, -2.78], "O185": [-1.17, -2.98, 1.72], "O203": [2.14, -3.06, -1.25], "Al157": [2.39, -1.58, 2.72], "O132": [-3.57, 1.58, 0.62], "O164": [-0.12, -4.14, -0.48], "Al223": [1.41, -4.16, 0.36], "O184": [2.85, 1.81, -2.85], "O165": [-0.71, -2.37, 3.94], "Al202": [3.59, 0.29, -3.07], "Al207": [2.09, 3.42, -2.69], "O133": [3.05, -3.64, 0.93], "O158": [0.73, -4.94, 1.96], "Al226": [2.95, 5.01, -0.18], "Al233": [0.09, -5.63, -1.53], "O159": [1.84, -5.59, -0.66], "O111": [3.73, -0.36, -4.67], "In99": [3.59, 0.93, -6.43], "O105": [4.45, 2.72, -5.93], "P96": [1.72, 2.28, -7.81], "P89": [4.72, -0.55, -8.07]}}, "change of HSE06's formation energy in a cell of twice the area, eV": 0.37, "higher_forms_without_the_electronic_search": {"r²SCAN": [{"eV_higher": 0.66, "net_spin_moment_mu_B": 0, "new_bonds_angstrom": {"O159–Al223": 1.89, "Al181–O184": 1.85, "O209–Al233": 2.07, "Al218–O254": 2.13}, "broken_bonds_angstrom": {"In99–O184": 3.74, "O129–Al223": 2.79}}, {"eV_higher": 0.7, "net_spin_moment_mu_B": 0, "new_bonds_angstrom": {"Al151–O165": 2.03, "Al181–O184": 1.85, "O209–Al233": 2.13}, "broken_bonds_angstrom": {"In99–O184": 3.69}}]}}, {"charge": "+1", "formation_energy_eV": {"HSE06": 4.58, "HISS": 4.85, "r²SCAN": 5.05}, "in_HSE06": {"net_spin_moment_mu_B": 1, "atoms": [{"atom": "Al181", "bonds_angstrom": {"O136": 1.77, "O259": 1.818, "O204": 1.88, "O155": 1.904}, "bond_angles_degrees": [84.9, 90.5, 93.7, 101.1, 109.5, 165.2], "iao_charge": 1.14, "iao_charge_in_the_clean_stack": 1.36}, {"atom": "Al151", "bonds_angstrom": {"O253": 1.78, "O185": 1.791, "O129": 1.838, "O160": 1.894}, "bond_angles_degrees": [91.6, 93.9, 94.3, 100.9, 107.7, 161.4], "iao_charge": 1.15, "iao_charge_in_the_clean_stack": 1.31}, {"atom": "Al152", "bonds_angstrom": {"O189": 1.724, "O160": 1.78, "O132": 1.805, "O229": 1.856}, "bond_angles_degrees": [97.5, 97.5, 99.9, 103.5, 121.8, 140.0], "iao_charge": 1.33, "iao_charge_in_the_clean_stack": 1.33}, {"atom": "O204", "bonds_angstrom": {"Al237": 1.768, "Al181": 1.88, "Al247": 2.002}, "bond_angles_degrees": [90.9, 91.1, 139.1], "iao_charge": -0.89, "iao_charge_in_the_clean_stack": -0.88}, {"atom": "Al208", "bonds_angstrom": {"O250": 1.741, "O255": 1.767, "O240": 1.77, "O189": 1.776}, "bond_angles_degrees": [87.6, 99.1, 103.9, 111.8, 118.6, 135.0], "iao_charge": 1.37, "iao_charge_in_the_clean_stack": 1.31}], "distances_across_the_defect_angstrom": {"Al151–Al152": 3.28, "Al181–Al151": 3.41, "Al181–Al152": 3.49}, "new_bonds_angstrom": {"O165–Al213": 2.18, "Al181–O204": 1.88, "Al218–O228": 2.2, "Al218–O254": 2.05}, "broken_bonds_angstrom": {"O204–Al208": 2.93}, "largest_move_of_a_host_atom_angstrom": {"within 5 Å": 0.76, "beyond": 0.5}, "hirshfeld_spins": {"Al181": 0.27, "Al151": 0.23, "O204": 0.07, "O129": 0.06}, "hyperfine_couplings_MHz": [{"atom": "Al181", "isotope": "Al-27", "isotropic": 310.3, "principal_values": [291.8, 292.6, 346.6]}, {"atom": "Al151", "isotope": "Al-27", "isotropic": 241.2, "principal_values": [226.3, 227.3, 270.0]}, {"atom": "O204", "isotope": "O-17", "isotropic": -72.8, "principal_values": [-93.4, -62.7, -62.2]}, {"atom": "O129", "isotope": "O-17", "isotropic": -68.5, "principal_values": [-83.5, -61.2, -60.8]}], "localised_orbitals": [{"eV": 1.11, "spin": "up", "filling": 1.0, "share_on_the_near_atoms": 0.9, "largest_shares": {"Al181": 0.27, "Al151": 0.22, "O204": 0.09, "O129": 0.08}}], "included_correction_for_periodic_images_eV": 0.07, "near_atoms_angstrom": {"Al181": [1.3, 0.96, -0.62], "Al151": [-0.38, -1.12, 1.5], "O204": [0.74, 1.75, 1.0], "O160": [-1.98, -0.32, 0.9], "Al152": [-2.13, 1.18, -0.05], "O229": [-2.04, 0.4, -1.74], "O129": [1.29, -1.89, 1.5], "O155": [1.97, -0.22, -1.95], "O189": [-1.27, 2.64, -0.35], "O136": [0.95, 2.25, -1.77], "O253": [-0.12, -0.26, 3.03], "Al237": [0.56, 1.32, 2.7], "Al147": [1.33, -1.84, -2.26], "O259": [2.98, 1.18, 0.05], "O182": [-0.43, -2.02, -2.65], "Al130": [-2.24, -1.38, -2.22], "O185": [-1.16, -2.69, 1.88], "Al247": [2.58, 2.46, 1.33], "O132": [-3.65, 1.92, 0.57], "Al208": [-1.06, 4.04, 0.72], "O240": [-0.27, 4.3, 2.28], "O250": [-0.5, 4.93, -0.66], "O255": [-2.71, 4.48, 1.17]}}, "change of HSE06's formation energy in a cell of twice the area, eV": -0.09, "higher_forms_without_the_electronic_search": {"r²SCAN": [{"eV_higher": 0.21, "net_spin_moment_mu_B": 1}]}}, {"charge": "0", "formation_energy_eV": {"HSE06": 6.48, "HISS": 6.97, "r²SCAN": 6.78}, "in_HSE06": {"net_spin_moment_mu_B": 0, "atoms": [{"atom": "Al181", "bonds_angstrom": {"O136": 1.773, "O259": 1.805, "O155": 1.83, "Al152": 2.573}, "bond_angles_degrees": [87.2, 98.5, 99.1, 106.6, 120.8, 136.0], "iao_charge": 0.92, "iao_charge_in_the_clean_stack": 1.36}, {"atom": "Al151", "bonds_angstrom": {"O185": 1.76, "O253": 1.77, "O129": 1.828, "O160": 1.847}, "bond_angles_degrees": [91.8, 95.9, 99.5, 100.1, 117.8, 152.6], "iao_charge": 1.26, "iao_charge_in_the_clean_stack": 1.31}, {"atom": "Al152", "bonds_angstrom": {"O189": 1.761, "O160": 1.78, "O229": 1.807, "Al181": 2.573}, "bond_angles_degrees": [91.3, 101.8, 102.3, 107.2, 121.6, 128.6], "iao_charge": 0.98, "iao_charge_in_the_clean_stack": 1.33}, {"atom": "O132", "bonds_angstrom": {"Al154": 1.747, "Al218": 1.764, "Al244": 2.02}, "bond_angles_degrees": [88.1, 123.7, 130.5], "iao_charge": -0.91, "iao_charge_in_the_clean_stack": -0.89}], "distances_across_the_defect_angstrom": {"Al181–Al152": 2.57, "Al151–Al152": 2.84, "Al181–Al151": 3.56}, "new_bonds_angstrom": {"O132–Al244": 2.02, "Al152–Al181": 2.57}, "broken_bonds_angstrom": {"O132–Al152": 2.8}, "largest_move_of_a_host_atom_angstrom": {"within 5 Å": 0.5, "beyond": 0.13}, "localised_orbitals": [{"eV": 0.23, "spin": "both", "filling": 1.0, "share_on_the_near_atoms": 0.93, "largest_shares": {"Al181": 0.3, "Al152": 0.23, "O204": 0.07, "Al151": 0.07}}], "included_correction_for_periodic_images_eV": 0.0, "near_atoms_angstrom": {"Al152": [-1.25, 0.7, -0.37], "Al181": [1.28, 0.76, -0.82], "Al151": [-0.45, -1.17, 1.62], "O160": [-1.95, -0.38, 0.87], "O129": [1.23, -1.87, 1.53], "O204": [0.47, 2.34, 1.3], "O229": [-1.91, 0.19, -1.97], "O189": [-1.35, 2.45, -0.48], "O155": [2.04, -0.33, -2.08], "O259": [2.77, 1.13, 0.14], "O136": [0.98, 2.18, -1.84], "O253": [-0.27, -0.16, 3.06], "Al237": [0.4, 1.44, 2.81], "Al147": [1.36, -1.95, -2.34], "O185": [-1.17, -2.76, 1.82], "O182": [-0.36, -2.17, -2.78], "Al130": [-2.2, -1.57, -2.36], "Al244": [-3.78, -0.41, 0.93], "O132": [-3.74, 1.58, 0.56], "Al218": [-3.55, 2.94, 1.66], "Al154": [-5.14, 1.35, -0.47]}}, "change of HSE06's formation energy in a cell of twice the area, eV": 0.01}], "to_add_to_HSE06's_formation_energies_eV": {"with O from amorphous Al₂O₃ that is in equilibrium with the element Al": -5.0}, "agreement_of_the_functionals": {"formation_energies_of_one_sign": "3 of 3"}, "run_times": ["r²SCAN relaxation in our DFT code (262 atoms): 101 s on 16 vCPUs (AMD EPYC).", "search of the defect's forms with the learned potential PET-MAD, 2 runs (261 atoms): 291 to 447 s each on 16 vCPUs (AMD EPYC).", "r²SCAN single point with a search for lower states in our DFT code (262 atoms): 168 s on 16 vCPUs (AMD EPYC).", "r²SCAN rough single points on the proposed forms in our DFT code, 3 runs (261 atoms): 193 to 206 s each on 16 vCPUs (Intel Xeon 6975P-C).", "r²SCAN relaxation in our DFT code, 18 runs (261 to 262 atoms): 13 to 33 s each on one H100.", "relaxations with a learned potential, and not DFT, 6 runs (261 atoms): 11 to 33 s each on one shared H100.", "r²SCAN single point with a search for lower states in our DFT code, 3 runs (261 atoms): 14 to 19 s each on one H100.", "HSE06 relaxation in our DFT code (262 atoms): 233 s on 32 vCPUs (AMD EPYC).", "HSE06 single point with a search for lower states in our DFT code (262 atoms): 54 s on one H200.", "HSE06 relaxation in our DFT code, 7 runs (261 to 523 atoms): 19 to 103 s each on one H100.", "HSE06 single point with a search for lower states in our DFT code, 5 runs (261 atoms): 45 to 127 s each on one H100.", "HISS single point with a search for lower states in our DFT code, 3 runs (261 atoms): 61 to 76 s each on one H100.", "HISS single point with a search for lower states in our DFT code (262 atoms): 61 s on one H200.", "TASK single point with a search for lower states in our DFT code, 3 runs (261 atoms): 14 to 19 s each on one H100.", "TASK single point with a search for lower states in our DFT code (262 atoms): 163 s on 16 vCPUs (AMD EPYC).", "HSE06 relaxation in our DFT code (524 atoms): 54 s on one H200."]}